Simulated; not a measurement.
{"formula": "C14H12O4", "space_group": "P-1", "property": "spin–orbit splittings at the band edges", "method": {"name": "r²SCAN with spin–orbit coupling", "program": "dft", "known_error": "In our tests on 11 semiconductors with no atom heavier than tellurium, r²SCAN's split-off energies were typically 5% under the measured ones (in Carrier and Wei, arXiv:cond-mat/0403409), while its gaps are usually too narrow, and its spin splittings have had only one test against measurement (Sakano et al., arXiv:1205.3005)."}, "notes": ["The bands, and so the gap, were made self-consistent with spin–orbit coupling, with no atom moved.", "The crystal has an inversion, which with time reversal keeps every level twofold, so no band's spins are split.", "Coordinates of k are in the reciprocal axes of the conventional cell.", "The remaining notes are on the crystal's structure and ground state.", "In a crystal of molecules, the gap in r²SCAN+rVV10 was typically 35 to 45% narrower than by G₀W₀ in our tests."], "structure": {"cell": {"a": 5.654, "b": 9.14, "c": 10.836, "alpha": 97.67, "beta": 94.01, "gamma": 102.13}, "sites": [["C", "2i", 0.0344, 0.1486, 0.2817], ["C", "2i", 0.0684, 0.9625, 0.8188], ["C", "2i", 0.1023, 0.8218, 0.6198], ["C", "2i", 0.2222, 0.4782, 0.1384], ["C", "2i", 0.2802, 0.5702, 0.2525], ["C", "2i", 0.29, 0.2817, 0.9754], ["C", "2i", 0.3074, 0.0458, 0.8234], ["C", "2i", 0.3379, 0.9056, 0.6204], ["C", "2i", 0.3658, 0.3767, 0.0976], ["C", "2i", 0.3732, 0.5402, 0.7086], ["C", "2i", 0.424, 0.1584, 0.9363], ["C", "2i", 0.4381, 0.0164, 0.7221], ["C", "2i", 0.431, 0.6315, 0.8243], ["C", "2i", 0.485, 0.5617, 0.3309], ["H", "2i", 0.0406, 0.0149, 0.1052], ["H", "2i", 0.0305, 0.6831, 0.2285], ["H", "2i", 0.0936, 0.7038, 0.4537], ["H", "2i", 0.0624, 0.4838, 0.0801], ["H", "2i", 0.2193, 0.2132, 0.2842], ["H", "2i", 0.2188, 0.5481, 0.6468], ["H", "2i", 0.3051, 0.34, 0.5208], ["H", "2i", 0.3172, 0.7097, 0.8516], ["H", "2i", 0.4435, 0.8814, 0.5435], ["H", "2i", 0.3897, 0.7871, 0.0777], ["H", "2i", 0.3772, 0.9197, 0.2777], ["H", "2i", 0.444, 0.1016, 0.0182], ["O", "2i", 0.0017, 0.2945, 0.4739], ["O", "2i", 0.1167, 0.2994, 0.908], ["O", "2i", 0.1497, 0.6722, 0.2956], ["O", "2i", 0.4717, 0.3471, 0.5588]], "relaxed_in": "r²SCAN+rVV10", "starting_structure": "a measured one from the Crystallography Open Database"}, "values": {"r²SCAN_gap_without_the_coupling_eV": 2.66, "r²SCAN_gap_with_the_coupling_eV": 2.66, "valence_top_at": "zone-boundary point k = (0.5, 0, 0)", "conduction_bottom_at": "zone-boundary point k = (0.5, 0, −0.5)", "valence_spin_splitting_meV": 0, "valence_spin_splitting_coefficient_α_eV_Å": 0, "conduction_spin_splitting_meV": 0, "conduction_spin_splitting_coefficient_α_eV_Å": 0}, "ground_state": {"method": "r²SCAN+rVV10", "program": "dft", "energy_above_hull_meV_per_atom": 194, "magnetic_order": "none"}, "notes_on_the_results": {"notes": ["Without the coupling, neither edge is a threefold level that lies clear of the other bands, so no split-off energy is given.", "The remaining notes are on the crystal's structure and ground state.", "Its volume ends 6% smaller than in the measured structure from which it began. The calculation leaves out thermal and zero-point expansion."]}, "run_times": {"this_property": ["r²SCAN single point, 2 runs (60 atoms): 6 s (20 k-points) and 13 s (84 k-points) on 16 vCPUs (AMD EPYC).", "r²SCAN single point with band energies, 3 runs (60 atoms, 20 k-points): from 10 s (bands at 30 k-points) to 42 s (bands at 84 k-points) on 16 vCPUs, summing to 68 s.", "r²SCAN+SOC single point with band energies (60 atoms, 20 k-points, with a search for the band edges over many further k-points): 16 s on 16 vCPUs (AMD EPYC).", "Together these used 27 vCPU-minutes."]}}